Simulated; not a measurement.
{"formula": "Tb6IrBr10", "space_group": "P-1", "property": "effective masses", "method": {"name": "r²SCAN+rVV10 without spin–orbit coupling or phonons, as the bare bands' conductivity masses, averaged over each edge's carriers at 300 K", "program": "Our DFT code and BoltzTraP2 26.3.1", "known_error": "Our tests don't cover masses that fail their checks, or that are from a gap under 0.1 eV."}, "notes": ["The remaining notes are on the crystal's structure and ground state.", "Tb is calculated as trivalent, with its 4f electrons held in the core, so their moment and levels are left out. Its PAW file is pslibrary's, regenerated with an added f projector that was set by agreement with VASP.", "The ground state's values with spin–orbit coupling are our DFT code's without it, plus the changes that VASP finds in r²SCAN, since our DFT code can't add it with our PAW files that hold 4f electrons in the core.", "r²SCAN+rVV10 can choose the wrong magnetic order, or give one to a crystal that really has none."], "caution": "Some of these results are doubtful; see the notes after them.", "structure": {"cell": {"a": 7.26, "b": 9.02, "c": 9.124, "alpha": 108.94, "beta": 97.29, "gamma": 106.22}, "sites": [["Tb", "2i", 0.0259, 0.7, 0.9069], ["Tb", "2i", 0.1251, 0.0439, 0.7456], ["Tb", "2i", 0.3753, 0.144, 0.1849], ["Ir", "1a", 0, 0, 0], ["Br", "2i", 0.0902, 0.3714, 0.8217], ["Br", "2i", 0.1968, 0.7292, 0.6386], ["Br", "2i", 0.2676, 0.088, 0.4637], ["Br", "2i", 0.3681, 0.4695, 0.2784], ["Br", "2i", 0.4483, 0.8172, 0.0871]], "relaxed_in": "r²SCAN+rVV10", "starting_structure": "a calculated one from the Materials Project"}, "values": {"electron_mass_mₑ": null, "hole_mass_mₑ": null}, "ground_state": {"method": "r²SCAN+rVV10", "program": "our DFT code", "energy_above_hull_meV_per_atom": 0, "magnetic_order_without_4f_moments": "ferromagnetic", "kind_of_order_is_decided_in_this_method": false}, "notes_on_the_results": {"notes": ["Carrier masses, by BoltzTraP2 on our DFT code's bands in r²SCAN+rVV10 without spin–orbit coupling, whose gap is 0.09 eV. They are averaged over the carriers in all of a band edge's valleys at 300 K, with one relaxation time. Below, k is in the reciprocal axes of the conventional cell. The figures in these notes are only a guide, and aren't given as values.", "Electrons, whose edge lies at a point near k = (0.04, 0.17, 0.03): 4.31 mₑ at 5° from [01−1], 7.07 at 12° from [1−1−1] and 11.8 at 13° from [111], with a harmonic mean of 6.55. Their density-of-states mass, that of one band with both spins which would hold as many carriers as all their valleys do, is 4.75 mₑ. At the edge's own wavevector, the next band of its spin lies 1.13 eV higher. Among the states within 0.1 eV of the edge, that vertical distance falls to about 0.81 eV. The other spin's edge lies about 0.83 eV higher.", "Holes, whose edge lies at a point near k = (0.44, −0.16, 0): 0.56 mₑ at 4° from c, 2.86 at 13° from [1−10] and 4.98 at 25° from the normal to the bc plane, with a harmonic mean of 1.28. Their density-of-states mass, that of one band with both spins which would hold as many carriers as all their valleys do, is 1.62 mₑ. At the edge's own wavevector, the next band of its spin lies 0.38 eV lower. Among the states within 0.1 eV of the edge, that vertical distance falls to about 0.20 eV. The other spin's edge lies about 0.07 eV lower.", "With a gap under 0.1 eV the masses are unsure, since a slight error in the levels could close it, or change a light mass greatly.", "The remaining notes are on the crystal's structure and ground state.", "The magnetic order is undecided, since no order with opposed spins was tried.", "The ground state's band edges weren't searched for again with spin–orbit coupling, so its gap with that may be too wide.", "In r²SCAN+rVV10, a gap as narrow as this crystal's is often half the real one, or less."]}, "run_times": {"this_property": ["Our DFT code, r²SCAN+rVV10 single point with band energies, 6 runs (17 atoms, 80 k-points, spin-polarised): from 35 s (bands at 2 k-points) to 1.7 min (bands at 320 k-points) on 16 vCPUs (AMD EPYC), summing to 6.7 min.", "BoltzTraP2, band interpolation and Boltzmann transport (17 atoms, 6 bands, 573 irreducible k-points): 8 s on 4 vCPUs (AMD EPYC).", "Together these used 1.8 vCPU-hours."]}}